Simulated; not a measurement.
{"property": "binding energies and charge levels of a defect pair", "host": "wurtzite GaN", "formula": "GaN", "space_group": "P6_3mc", "defect": "Al on a site of Ga next to Ge on a site of Ga", "symbol": "Al_Ga–Ge_Ga", "method": "The defects' values and the gaps are calculated by DFT, and not measured. The main ones are the hybrid HSE06's, with r²SCAN's beside them where those were obtained. The program is the DFT code, a plane-wave PAW code, at 420 eV, with one mean-value k-point in each supercell. In every functional the cell is held at r²SCAN's lattice, and the host's sites and the distances between them are r²SCAN's. At each charge r²SCAN relaxed many starts in the small cell (sites, bonds made or broken, spins and random moves), and the best of those in the main cell. HSE06 then relaxed the best few at the charges that might be stable, with further starts where a carrier might settle on one atom. Charged cells have Kumagai and Oba's correction (Phys. Rev. B 89, 195205), by our own code, with the static permittivity. Band edges are the perfect crystal's in the same functional, a hybrid's from a coarse mesh plus r²SCAN's change to a fine one, and they aren't shifted to the measured gap. As a check of the size, r²SCAN's lowest structures were relaxed again in the large cell. There is no spin–orbit coupling, dispersion term or vibrational energy. Each run's spin is collinear and fixed. Open shells with no net spin were tried only on dangling bonds in a covalent crystal, or where some moments had turned over by themselves. Holes on separate anions were mostly tried only with parallel spins, so their net spin is undecided.", "known_error": "Against 60 measured levels of pairs, most of them in Si and none a deep one in an oxide, this method's HSE06 missed by 0.09 eV on average and by at most 0.42, so close levels or spins may be in the wrong order, and 14 of the 60 came out metastable or at or beyond a band's edge. Against 18 measured binding energies HSE06 missed by 0.21 eV on average and by at most 0.74, nearly always binding too strongly. Other functionals' values weren't checked against measurements. Levels in wide-gap oxides and nitrides are probably less sure, since they move with the share of exact exchange. The large cell moved about 95% of r²SCAN's levels and bindings by 0.09 eV or less, though it tends to move a layered host's further. Searching 61 defects again, with three times the random moves, found a lower state in HSE06 for 5 of them, by 0.2 to 0.5 eV, and at 7 of 183 stable charges.", "definitions": "The two parts are nearest neighbours of their kinds of site, and an interstitial lies beside its partner or on an atom beside it. A binding energy is the separate parts' energy less the pair's, so it's positive where they attract. At a fixed charge the parts share it in the cheapest way that their counted states allow, which may leave a hole (h⁺) or an electron (e⁻) to the crystal. At a given Fermi level each has its own stable charge, and electrons come and go at that level. A neutral defect is the lowest of its neutral state and its charged ones with their carriers given to the crystal, at the band's edge or self-trapped. Each charge has the lowest sites, shape and spin that were found for it, so a level may join states on unlike sites. Levels are thermodynamic. Stable charges, structures and unlabelled values are HSE06's. A level at or just beyond an edge is of a localised state, and may lie inside the real gap, above all where HSE06's is too narrow. Another functional's values are for the same charges, from its own valence band, and may lie outside its own gap. They're left out where no such state was obtained in it, or its lowest isn't counted. A state isn't counted if a carrier has over 30% of its weight spread on the far half of the atoms, so shallow, hydrogen-like levels are missing, and such a donor or acceptor shows as charged across the gap. Nor is one in which the host breaks down at an extreme charge, by joining its anions with more holes than the parts bring or by further atoms leaving their sites, though most that have a milder charge's shape do count, as do most pairs with v_O at +2. Such states weren't searched in full. A state's energy is its cell's less the perfect cell's, with its electrons exchanged at the valence band's top and no reservoir for its atoms. Its nearest atoms are in Å from its middle. An atom's moment is the spin in its share of the cell, which can be a neighbour's dangling bond's. A small v is a vacancy.", "notes_with_values_in_HSE06_unless_they_name_another_method": [], "band_gap_eV": {"HSE06": 3.2, "r2SCAN": 2.35}, "binding_energies": {"at_fixed_charge": [{"reaction": "Al_Ga(0) + Ge_Ga(+1) → Al_Ga–Ge_Ga(+1)", "binding_eV": {"HSE06": -0.01, "r2SCAN": -0.01, "r2SCAN_in_the_large_cell": -0.01}}], "by_fermi_level_in_HSE06": [{"fermi_level": "the valence band's top", "reaction": "Al_Ga(0) + Ge_Ga(+1) → Al_Ga–Ge_Ga(+1)", "binding_eV": {"HSE06": -0.01}}, {"fermi_level": "mid-gap", "reaction": "Al_Ga(0) + Ge_Ga(+1) → Al_Ga–Ge_Ga(+1)", "binding_eV": {"HSE06": -0.01}}, {"fermi_level": "the conduction band's bottom", "reaction": "Al_Ga(0) + Ge_Ga(+1) → Al_Ga–Ge_Ga(+1)", "binding_eV": {"HSE06": -0.01}}], "between_neutral_defects_in_HSE06": {"binding_eV": {"HSE06": -0.01}, "with_their_carriers_in_the_crystal": ["Al_Ga–Ge_Ga(+1)", "Ge_Ga(+1)"]}, "further_apart_in_r2SCAN": {"charge": 1, "about": "Some pairings beyond nearest neighbours, on the nearest pair's kinds of site, each relaxed once at its spin, with no search. A negative energy means that it's bound more strongly.", "pairings": [{"sites_apart_Å": 4.5, "energy_above_the_nearest_pair_eV": {"r2SCAN": -0.02}}]}}, "stable_charges_in_HSE06": [1], "charge_transition_levels": [], "parts_alone": {"Al_Ga": {"stable_charges_in_HSE06": [0], "charge_transition_levels": []}, "Ge_Ga": {"stable_charges_in_HSE06": [1], "charge_transition_levels": []}}, "states": [{"method": "HSE06", "charge": 1, "stable_for_fermi_levels_eV": [0.0, 3.2], "net_spin_μB": 0, "structure": "One Ge lies on a 4-fold site of Ga, with 4 N at 1.88 to 1.89 Å. One Al lies on a 4-fold site of Ga, with 4 N at 1.88 to 1.95 Å. Those two atoms are 3.18 Å apart.", "energy_eV": {"HSE06": 2730.112}, "of_which_Kumagai_Oba_correction_eV": 0.141, "nearest_atoms": ["Ge 0.79 -0.46 1.30", "Al -0.79 0.46 -1.30", "N 2.33 0.43 0.70", "N 0.80 -2.23 0.70", "N -0.74 0.42 0.65", "N 0.76 -0.44 -1.90", "N -2.34 -0.43 -1.89", "N -0.80 2.25 -1.89", "N 0.79 -0.46 3.19"]}], "search": {"charges_tried": [-1, 0, 1, 2, 3], "r2SCAN_relaxations_in_the_small_cell": 213, "r2SCAN_relaxations_in_the_main_cell": 11, "HSE06_relaxations": 1}, "host_crystal": {"lattice": "relaxed in r²SCAN", "primitive_cell_Å": ["3.1830 0.0000 0.0000", "-1.5915 2.7566 0.0000", "0.0000 0.0000 5.1833"], "atoms_Å": ["Ga 0.0000 1.8377 0.0001", "Ga 1.5915 0.9189 2.5917", "N 0.0000 1.8377 1.9530", "N 1.5915 0.9189 4.5447"], "static_permittivity_in_r2SCAN_xx_yy_zz": [9.6, 9.6, 10.6], "supercells": {"small": {"atoms": 72, "nearest_image_Å": 9.9}, "main": {"atoms": 156, "nearest_image_Å": 12.6, "matrix": [[3, -1, 1], [-2, -3, 2], [1, -2, -2]], "k_point": [0.23, 0.27, 0.25]}, "large": {"atoms": 312, "nearest_image_Å": 16.4}}}, "run_times": ["search of many r²SCAN relaxations, four at a time, in the small cell, 8 runs (72 atoms): 429 to 1,145 s each on 16 vCPUs (AMD EPYC).", "r²SCAN relaxation, in the main cell, 16 runs: 49 to 201 s each on 8 vCPUs (AMD EPYC, Intel Xeon).", "HSE06 band edges, in the primitive cell (4 atoms): 11 s on 32 vCPUs (AMD EPYC).", "r²SCAN band edges, in the primitive cell, 2 runs (4 atoms): 6 to 9 s each on 32 vCPUs (AMD EPYC).", "HSE06 relaxation, in the main cell, 2 runs: 6 to 7 s each on one H100.", "r²SCAN relaxation, in the large cell: 58 s on 32 vCPUs (AMD EPYC).", "r²SCAN relaxation, in the large cell: 5 s on one H100."]}